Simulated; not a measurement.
{"formula": "Y6Al2CO", "space_group": "Fm-3m", "property": "Bader charges", "method": {"name": "r²SCAN, with Bader's analysis of the density", "program": "our DFT code", "known_error": "In our tests on over 100 crystals, our DFT code's and VASP's mean charges of an element differed by 0.01 e in the median, and by about 0.3 e at most, in perchlorates, where our DFT code's match a calculation with all the electrons."}, "notes": ["A Bader charge is not an oxidation state: in a salt it's usually smaller, and in an alloy it also counts how the atoms share the space.", "Our own script averages the atoms' charges, and gives any maximum of the density on a bond between two like atoms of a non-metal or metalloid to those atoms.", "Electrons between the atoms, as in an electride, count as an atom's unless the density has a maximum there."], "structure": {"cell": {"a": 9.597}, "sites": [["Y", "24e", 0.2489, 0, 0], ["Al", "8c", 0.25, 0.25, 0.25], ["C", "4a", 0, 0, 0], ["O", "4b", 0.5, 0.5, 0.5]], "relaxed_in": "r²SCAN", "starting_structure": "a calculated one from the Alexandria database"}, "values": {"mean_charges_e": {"Y": 1.45, "Al": -2.32, "C": -2.45, "O": -1.59}, "mean_basin_volumes_Å3": {"Y": 17.7, "Al": 41.6, "C": 18.3, "O": 13.3}}, "ground_state": {"method": "r²SCAN", "program": "our DFT code", "energy_above_hull_meV_per_atom": 0, "magnetic_order": "none"}, "run_times": {"this_property": ["Our DFT code, r²SCAN single point with Bader charges (10 atoms, 432 k-points): 10 s on 4 vCPUs (AMD EPYC)."]}}